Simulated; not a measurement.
{"formula": "C11H14N2OS", "space_group": "P-1", "property": "relaxed structure and formation energy", "method": {"name": "r²SCAN+rVV10", "program": "dft", "known_error": "On molecular and organic crystals with hydrogen in our tests, none with a Hubbard U, it put 14 formation energies 0.1 eV per atom below their measured enthalpies, and made volumes 5% too small, on average. Its competing phases and elements may have used any of our builds. Put on one zero, their energies agreed within 0.13 meV per atom in nine of ten, but about one magnetic run in fifty ended in another state."}, "notes": ["The hull is built from a list of measured and predicted phases of these elements, in the same method. Most of those were relaxed by a learned potential and then loosely by DFT, which in a few left the potential's cell as it was.", "The formation energy leaves out zero-point energy, which matters with so much hydrogen, and in our tests those of compounds rich in N–H bonds lay 0.06 to 0.19 eV per atom below their measured enthalpies.", "The cohesive energy is relative to free atoms, and not to free molecules.", "An organic compound can lie far above the hull and still keep, since its bonds change only over high barriers.", "The groups are judged by their atoms' distances, and leave out bonds to metals.", "A label such as C1 counts that element's sites, in the structure's order.", "The formation energy is relative to graphite, H₂ molecules, O₂ molecules, N₂ molecules and orthorhombic S₈.", "Our list of phases has no other structure of this formula, so none was compared.", "In a crystal of molecules, the gap in r²SCAN+rVV10 was typically 35 to 45% narrower than by G₀W₀ in our tests."], "values": {"formation_energy_eV_per_atom": -0.166, "energy_above_hull_meV_per_atom": 132, "cohesive_energy_eV_per_atom": 4.75, "band_gap_eV": 3.35, "gap_is_direct": false, "least_direct_gap_eV": 3.4, "density_g_per_cm3": 1.38, "volume_Å3_per_atom": 9.2, "magnetic_order": "none", "covalent_groups_of_non_metals_per_formula_unit": {"C11H14N2OS": 1}, "dimensions_of_bonding": 0, "is_polar": false, "nearest_neighbours_Å": {"H–N": 1.02, "C–H": 1.08, "C–O": 1.23, "C–N": 1.33, "C–C": 1.39, "C–S": 1.68}, "neighbours": {"C1": "1 O at 1.23 Å, 1 N at 1.38 Å and 1 C at 1.50 Å", "C2, C3 and C4": "3 H at 1.09 to 1.10 Å and 1 C at 1.49 to 1.50 Å", "C5, C10 and C11": "1 H at 1.08 to 1.09 Å and 2 C at 1.39 to 1.40 Å (C–C–C 120 to 122°)", "C6 and C8": "3 C at 1.40 to 1.50 Å", "C7": "2 N at 1.33 and 1.38 Å (117° apart) and 1 S at 1.68 Å", "C9": "2 C at 1.39 and 1.40 Å and 1 N at 1.43 Å", "H1, H2, H3, H4, H6, H7, H8, H9, H10, H12, H13 and H14": "1 C at 1.08 to 1.10 Å", "H5": "1 N at 1.02 Å, facing 1 O at 1.87 Å (N–H···O 132°)", "H11": "1 N at 1.03 Å, facing 1 S at 2.28 Å (N–H···S 167°)", "O": "1 C at 1.23 Å", "N1 and N2": "1 H at 1.02 to 1.03 Å and 2 C at 1.33 to 1.43 Å (C–N–C 125 to 128°)", "S": "1 C at 1.68 Å"}, "lowest_mixture_of_other_formulas": [{"formula": "(NH4)2S", "space_group": "Fm-3m", "share_of_atoms": 0.379, "formation_energy_eV_per_atom": -0.377, "structure_is_from": "OQMD"}, {"formula": "C", "share_of_atoms": 0.345}, {"formula": "CH4", "space_group": "I-43m", "share_of_atoms": 0.172, "formation_energy_eV_per_atom": -0.258, "structure_is_from": "the Materials Project"}, {"formula": "H2O", "space_group": "R-3", "share_of_atoms": 0.103, "formation_energy_eV_per_atom": -1.067, "structure_is_from": "the Materials Project"}], "energy_above_that_mixture_meV_per_atom": 132}, "structure": {"cell": {"a": 4.78, "b": 9.704, "c": 12.486, "alpha": 67.53, "beta": 89.28, "gamma": 85.5}, "sites": [["C", "2i", 0.0093, 0.2881, 0.4283], ["C", "2i", 0.1078, 0.7432, 0.6701], ["C", "2i", 0.1348, 0.0752, 0.8486], ["C", "2i", 0.268, 0.6735, 0.9622], ["C", "2i", 0.3021, 0.5885, 0.1797], ["C", "2i", 0.3308, 0.1919, 0.8385], ["C", "2i", 0.3763, 0.1844, 0.5833], ["C", "2i", 0.3816, 0.6841, 0.0701], ["C", "2i", 0.4133, 0.2906, 0.7303], ["C", "2i", 0.4046, 0.6007, 0.279], ["C", "2i", 0.4366, 0.2072, 0.9367], ["H", "2i", 0.0769, 0.8748, 0.1815], ["H", "2i", 0.0583, 0.2392, 0.2745], ["H", "2i", 0.1268, -0.0033, 0.938], ["H", "2i", 0.0549, 0.7279, 0.9423], ["H", "2i", 0.149, 0.3686, 0.5808], ["H", "2i", 0.2174, 0.8459, 0.6361], ["H", "2i", 0.1564, 0.5052, 0.1868], ["H", "2i", 0.2556, 0.6502, 0.7201], ["H", "2i", 0.2026, 0.0122, 0.7955], ["H", "2i", 0.257, 0.5573, 0.972], ["H", "2i", 0.3037, 0.1111, 0.4545], ["H", "2i", 0.345, 0.5273, 0.3645], ["H", "2i", 0.3967, 0.7288, 0.8875], ["H", "2i", 0.3755, 0.1308, 0.0215], ["O", "2i", 0.09, 0.6109, 0.5432], ["N", "2i", 0.2388, 0.1939, 0.4838], ["N", "2i", 0.2987, 0.2866, 0.6267], ["S", "2i", 0.3684, 0.9538, 0.3582]], "relaxed_in": "r²SCAN+rVV10", "before_relaxation": {"source": "a measured one from the Crystallography Open Database", "space_group": "P-1", "cell": {"a": 5.051, "b": 9.973, "c": 12.503, "alpha": 69.15, "beta": 89.43, "gamma": 84.07}, "sites": [["C", "2i", 0.0208, 0.2845, 0.4292], ["C", "2i", 0.0949, 0.7491, 0.6674], ["C", "2i", 0.141, 0.0967, 0.8455], ["C", "2i", 0.2652, 0.6694, 0.9677], ["C", "2i", 0.3136, 0.5908, 0.1834], ["C", "2i", 0.3314, 0.206, 0.8343], ["C", "2i", 0.3707, 0.1856, 0.584], ["C", "2i", 0.3835, 0.6783, 0.0763], ["C", "2i", 0.4086, 0.2955, 0.7281], ["C", "2i", 0.4165, 0.6028, 0.2815], ["C", "2i", 0.4404, 0.2218, 0.9309], ["H", "2i", 0.0159, 0.8574, 0.2011], ["H", "2i", 0.0448, 0.2382, 0.2834], ["H", "2i", 0.0928, 0.0553, 0.924], ["H", "2i", 0.096, 0.727, 0.9493], ["H", "2i", 0.176, 0.3551, 0.5874], ["H", "2i", 0.18, 0.8361, 0.6369], ["H", "2i", 0.1957, 0.5228, 0.1899], ["H", "2i", 0.2233, 0.6709, 0.7103], ["H", "2i", 0.2238, 0.022, 0.8208], ["H", "2i", 0.2417, 0.5709, 0.9797], ["H", "2i", 0.285, 0.1221, 0.464], ["H", "2i", 0.3685, 0.543, 0.3533], ["H", "2i", 0.3835, 0.7048, 0.9057], ["H", "2i", 0.3925, 0.1627, 0.003], ["O", "2i", 0.0669, 0.6126, 0.5456], ["N", "2i", 0.2355, 0.1905, 0.4863], ["N", "2i", 0.2972, 0.2887, 0.6251], ["S", "2i", 0.3843, 0.9476, 0.3581]]}}, "measured": ["Measured at an unlisted temperature: a = 5.051 Å, b = 9.973 Å, c = 12.503 Å, α = 69.15°, β = 89.43° and γ = 84.07° (Gowda et al., Acta Crystallographica E, 2012; COD 2235757). The relaxed volume is 8.8% smaller. In the measured cell, the relaxed fractional coordinates put every atom but H within 0.21 Å of its measured place, and every H within 0.56 Å. A measured place of H is often rough, above all where it was found with X-rays, which hardly see H and put it too near the atom that it is bonded to."], "notes_on_the_results": {"notes": ["DFT reaches this structure both by itself and after a learned potential has taken the relaxation's first steps. No distortion of lower symmetry was looked for, except any that an order of spins or orbitals brings, so the crystal may be unstable against one.", "Its volume ends 9% smaller than in the measured structure from which it began. The calculation leaves out thermal and zero-point expansion.", "The strongest bonds, judged by their lengths, form separate C₁₁H₁₄ON₂S groups, and the shortest contact between those is H–H at 1.97 Å. Between atoms other than H it is O–O at 2.94 Å.", "No moments survive from a start with parallel spins.", "The band gap is indirect, from a point near k = (0.14, 0.39, 0) to the zone-boundary point k = (0.5, 0, −0.5). The least direct gap lies at a point near k = (0.33, 0, −0.5). Here k is in the reciprocal axes of the conventional cell."]}, "run_times": {"relaxation_and_ground_state": ["The learned potential PET-MAD, first guess at the structure, which DFT may not use (58 atoms): 41 s on 4 vCPUs (Intel Xeon).", "r²SCAN+rVV10 single point, 2 runs (58 atoms, 24 k-points, spin-polarised): 19 to 25 s each on 16 vCPUs (Intel Xeon).", "r²SCAN+rVV10 relaxation, 5 runs (58 atoms): from 6 s (24 k-points, 2 steps) to 47 s (24 k-points, 14 steps) on 16 vCPUs, summing to 1.9 min.", "r²SCAN+rVV10 single point with band energies, 3 runs (58 atoms, 24 k-points): from 11 s (bands at 81 k-points) to 23 s (bands at 75 k-points) on 16 vCPUs, summing to 51 s.", "Together these used 58 vCPU-minutes."]}}